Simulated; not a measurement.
{"formula": "BN", "space_group": "P6_3mc", "property": "phonon spectrum", "method": {"name": "harmonic phonons by finite displacements in r²SCAN", "program": "The DFT code for the forces and phonopy 4.13 for the interpolation, with our own scripts for the force constants and sums", "known_error": "In our tests of r²SCAN on insulators without moments, the highest optical frequency at Γ, without any longitudinal shift, was typically 1.3% from the measured one (91 crystals) and the entropy at 298 K 1.2% (62), with nine in ten within about 6 and 4%, but one soft polar mode was 30% too low."}, "notes": ["The force constants are from frozen waves at 28 distinct wavevectors, on a superlattice that is at least 15 Å across.", "The LO–TO splitting is from Born charges and ε∞ found by perturbation theory with r²SCAN.", "The optical frequencies at Γ are without the shift of the longitudinal modes.", "The sums over the modes are given whether or not the crystal survives to each temperature, and leave out anharmonicity and thermal expansion.", "An instability between the calculated wavevectors could be missed, as could a weak one to a uniform strain.", "The Debye temperature is that of a Debye spectrum with the same mean frequency, and can lie far from the usual one, which rests on the sound waves.", "The dispersion's lines are in the reciprocal axes of the conventional cell, and run from Γ up to the wave that doubles the primitive cell. A point with * is interpolated, which is least sure for the lowest branches, and can make a real mode imaginary. At ζ = 0 the longitudinal modes have their shift for that direction.", "The remaining notes are on the crystal's structure and ground state.", "The gap in r²SCAN is typically 20 to 30% too narrow, by our tests."], "structure": {"cell": {"a": 2.544, "c": 4.208}, "sites": [["B", "2b", "1/3", "2/3", 0], ["N", "2b", "1/3", "2/3", 0.3746]], "relaxed_in": "r²SCAN", "starting_structure": "a calculated one from the Materials Project"}, "values": {"has_imaginary_modes": false, "highest_frequency_cm-1": 1300, "optical_frequencies_at_gamma_cm-1": [487, 487, 952, 952, 974, 1023, 1057, 1057, 1146], "highest_longitudinal_frequency_at_gamma_cm-1": 1300, "frequencies_at_zone_boundary_cm-1": {"A": [350, 350, 350, 350, 642, 642, 1007, 1007, 1007, 1007, 1249, 1249], "M": [492, 614, 707, 849, 883, 885, 885, 952, 991, 1019, 1102, 1143], "L": [604, 604, 635, 635, 898, 898, 943, 943, 1022, 1022, 1164, 1164]}, "dispersion_cm-1": {"(ζ, 0, 0)": {"ζ = 0": [0, 0, 0, 487, 487, 951, 951, 974, 1023, 1057, 1146, 1300], "ζ = 1/8*": [189, 199, 309, 529, 583, 941, 964, 970, 1015, 1047, 1118, 1292], "ζ = 1/4*": [359, 371, 578, 614, 767, 917, 946, 968, 999, 1022, 1069, 1269], "ζ = 3/8*": [458, 531, 680, 776, 893, 894, 912, 961, 986, 1001, 1049, 1215], "ζ = 1/2": [492, 614, 707, 849, 883, 885, 885, 952, 991, 1019, 1102, 1143]}, "(ζ, ζ, 0)": {"ζ = 0": [0, 0, 0, 487, 487, 951, 951, 974, 1023, 1057, 1146, 1300], "ζ = 1/6": [425, 456, 608, 686, 792, 918, 939, 962, 988, 1016, 1059, 1245], "ζ = 1/4*": [607, 645, 745, 832, 861, 880, 933, 963, 965, 983, 1034, 1150], "ζ = 1/3": [747, 747, 782, 804, 804, 918, 946, 946, 980, 1019, 1019, 1044], "ζ = 1/2": [492, 614, 707, 849, 883, 885, 885, 952, 991, 1019, 1102, 1143]}, "(0, 0, ζ)": {"ζ = 0": [0, 0, 0, 487, 487, 951, 951, 974, 1057, 1057, 1146, 1288], "ζ = 1/8*": [98, 98, 174, 478, 478, 943, 956, 956, 1053, 1053, 1162, 1286], "ζ = 1/4*": [192, 192, 342, 452, 452, 868, 968, 968, 1043, 1043, 1193, 1279], "ζ = 3/8*": [277, 277, 409, 409, 500, 766, 986, 986, 1026, 1026, 1224, 1267], "ζ = 1/2": [350, 350, 350, 350, 642, 642, 1007, 1007, 1007, 1007, 1249, 1249]}}, "density_of_states": {"bin_width_cm-1": 100, "percent_of_modes": [0, 0, 1, 2, 5, 9, 10, 8, 10, 29, 13, 7, 5]}, "mean_frequency_cm-1": 854, "mean_frequency_by_element_cm-1": {"B": 878, "N": 829}, "debye_temperature_of_the_mean_frequency_K": 1638, "widest_gap_cm-1": 0, "zero_point_energy_meV_per_atom": 158.8, "vibrational_free_energy_meV_per_atom": {"50 K": 159, "100 K": 159, "200 K": 158, "298 K": 156, "600 K": 132, "1000 K": 58}, "vibrational_entropy_J_per_K_mol_atoms": {"50 K": 0.0, "100 K": 0.1, "200 K": 1.1, "298 K": 3.3, "600 K": 12.3, "1000 K": 22.6}, "isochoric_heat_capacity_J_per_K_mol_atoms": {"50 K": 0.0, "100 K": 0.4, "200 K": 3.3, "298 K": 7.9, "600 K": 17.7, "1000 K": 21.9}, "isochoric_specific_heat_at_298_K_J_per_g_K": 0.638, "mean_on_site_force_constant_N_per_m": {"B": 525, "N": 610}, "rms_displacement_along_one_axis_at_298_K_Å": {"B": 0.048, "N": 0.044}, "rms_displacement_along_one_axis_at_0_K_Å": {"B": 0.044, "N": 0.04}, "rms_displacement_by_axis_at_298_K_Å": {"B": {"c": 0.048, "perpendicular to c": 0.048}, "N": {"c": 0.043, "perpendicular to c": 0.044}}}, "measured": ["Measured: Debye temperature 1460 K (w-BN (wurtzite)).", "Measured: Debye temperature 1400 K (wurtzite, 300 K).", "Measured: heat capacity 16.51 J/(mol K) (w-BN (wurtzite), 300 K).", "Measured: heat capacity 16.63 J/(mol K) (wurtzite, 298 K).", "Measured on BN (hexagonal, AA' stacking, P63/mmc): highest zone-centre phonon 1366 cm⁻¹ (Raman spectroscopy).", "Measured on BN (hexagonal, P63/mmc): highest zone-centre phonon 1370 cm⁻¹ (Lorentz oscillator parameters from literature infrared data).", "Measured on BN (phase not stated): standard entropy 14.8 J/(mol K), or 7.4 J/(K·mol of atoms) (298 K).", "Measured on BN (P63/mmc): standard entropy 15 J/(mol K) (298.15 K, evaluated compilation).", "Measured on BN (cubic, F-43m): zone-centre LO phonon 1305 cm⁻¹ (polycrystal, Raman scattering).", "Measured on BN (cubic, F-43m): zone-centre LO phonon 1305 cm⁻¹ (zero-pressure intercept of linear pressure fit, Raman spectroscopy).", "Measured on BN (cubic, zinc blende, F-43m): zone-centre LO phonon 1305 cm⁻¹ (298 K, Raman scattering)."], "ground_state": {"method": "r²SCAN", "program": "dft", "energy_above_hull_meV_per_atom": 78, "magnetic_order": "none"}, "notes_on_the_results": {"notes": ["The zone's boundary is listed only where a wave doubles the cell. The softest mode there has 58% of its kinetic energy on N and 42% on B, and moves the atoms mostly perpendicular to c.", "The spectrum has no gap wider than 6 cm⁻¹.", "The remaining notes are on the crystal's structure and ground state.", "The crystal lies 78 meV per atom above another structure of this formula, a measured one (COD 9008997) in space group P6_3/mmc, whose strongest bonds, judged by their lengths, form layers."]}, "run_times": {"this_property": ["r²SCAN single point, 49 runs: from 4 s (4 atoms, 648 k-points) to 14 s (12 atoms, 216 k-points) on 4 vCPUs (AMD EPYC), summing to 8.4 min.", "r²SCAN single point, 103 runs (24 atoms, 108 k-points): 5 to 10 s each on 16 vCPUs (AMD EPYC), summing to 12 min.", "r²SCAN DFPT permittivity and Born charges with their ground state (4 atoms, 486 k-points, further k-points of its own for the field's response): 8 s on 4 vCPUs (AMD EPYC).", "phonopy, phonon spectrum and thermal properties from given force constants (4 atoms): 3 s on 4 vCPUs (AMD EPYC).", "phonopy, phonon density of states from given force constants (4 atoms): 3 s on 4 vCPUs (AMD EPYC).", "phonopy, phonon dispersion from given force constants (4 atoms): 2 s on 4 vCPUs (AMD EPYC).", "Together these used 3.9 vCPU-hours."]}}